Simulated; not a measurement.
{"formula": "HoIrF7", "space_group": "P2_1", "property": "refractive index and optical absorption", "method": {"name": "r²SCAN by independent particles, moved to HSE06's gap, without excitons, local fields, phonons or spin–orbit coupling", "program": "our DFT code", "known_error": "We have no test on magnets or with 4f electrons held in the core, and in our tests on 54 other crystals with direct gaps over 1.2 eV, it missed the refractive index measured below the gap by 3% on average."}, "notes": ["The shift exceeds the gap that it corrects, so the strength of the absorption near the edge is uncertain. Where that absorption is strong, the index is uncertain too, even at long wavelengths. In a magnet one shift for all transitions is crude, and those within an ion's own shell, which colour many such crystals, are missing. If p, d or f levels of Ir form a band edge, spin–orbit coupling mixes them, which can brighten a weak or forbidden transition, though not one that parity forbids. The 4f electrons of Ho are held in the core, so every transition from or to them is missing, and the real crystal can absorb light below these onsets.", "Spin–orbit coupling, which is left out, may change the gap and this spectrum.", "Spin–orbit coupling, which is left out, may lower the onsets.", "The onsets share the error of HSE06's gap. In our one test on a magnet of a 4d or 5d metal HSE06's gap was about 2 eV wider than the measured one, and in 44 magnetic insulators of 3d metals it missed by 0.7 eV on average.", "Coordinates of k are in the reciprocal axes of the conventional cell.", "The remaining notes are on the crystal's structure and ground state.", "Ho is calculated as trivalent, with its 4f electrons held in the core, so their moment and levels are left out. Its PAW file is pslibrary's, regenerated with an added f projector that was set by agreement with VASP.", "The ground state's values with spin–orbit coupling are our DFT code's without it, plus the changes that VASP finds in r²SCAN, since our DFT code can't add it with our PAW files that hold 4f electrons in the core.", "The magnetic orders were compared without spin–orbit coupling, which is strong on Ir, and can change which is lowest.", "r²SCAN can choose the wrong magnetic order, or give one to a crystal that really has none."], "caution": "The crystal's structure or ground state is in some doubt; see the notes after the results.", "structure": {"cell": {"a": 5.802, "b": 5.531, "c": 8.075, "beta": 103.28}, "sites": [["Ho", "2a", 0.1499, 0, 0.19], ["Ir", "2a", 0.3187, 0.9881, 0.7252], ["F", "2a", 0.0592, 0.2985, 0.0154], ["F", "2a", 0.1254, 0.2749, 0.7082], ["F", "2a", 0.0364, 0.778, 0.6876], ["F", "2a", 0.2849, 0.988, 0.4829], ["F", "2a", 0.3676, 0.9752, 0.968], ["F", "2a", 0.4933, 0.2003, 0.2649], ["F", "2a", 0.3894, 0.686, 0.2442]], "relaxed_in": "r²SCAN", "starting_structure": "a guess, made by putting other elements into another crystal's structure, and relaxing or resizing it with learned potentials"}, "values": {"refractive_index_at_long_wavelengths": 1.66, "electronic_permittivity": 2.74, "refractive_index_at_589_nm": 1.91, "refractive_index_at_589_nm_by_polarisation": {"nearly perpendicular to the bc plane": 1.82, "along b": 1.85, "at 6° from c": 2.05}, "birefringence_at_long_wavelengths": 0.086, "birefringence_at_589_nm": 0.231, "abbe_number": null, "onset_of_direct_absorption_at_1_per_μm_eV": 2.19, "onset_above_band_gap_eV": 0.0, "onset_of_direct_absorption_at_10_per_μm_eV": 2.24, "direct_absorption_at_589_nm_per_μm": 0, "efficiency_of_an_ideal_solar_cell_0.5_μm_thick_by_direct_absorption_percent": 8.5}, "ground_state": {"method": "r²SCAN", "program": "our DFT code", "energy_above_hull_meV_per_atom": 0, "magnetic_order_without_4f_moments": "ferromagnetic", "kind_of_order_is_decided_in_this_method": false}, "notes_on_the_results": {"notes": ["Every transition is moved up by 1.61 eV, which makes the least direct gap 2.19 eV, as in HSE06. That is also its band gap.", "The transition across r²SCAN's least direct gap, at the zone-boundary point k = (0.5, 0, 0), is weak: its Kane energy 2|p|²/m is 0.01 eV, as a mean over polarisations. No transition at that point up to 3.0 eV higher has a mean Kane energy of 1 eV. But absorption is strong just above that gap, so the transition across the least direct gap doesn't describe the edge.", "The polarisations' onsets lie close together: their spread, from where one reaches 1 per μm to where all do, is 0.01 eV.", "Up to 9 eV, the mean ε₂, smoothed by 0.1 eV, has peaks of 2.0 at 2.3 eV, 0.77 at 5.0 eV and 1.1 at 6.0 eV.", "The mean index doesn't rise from 656 nm to 486, where it is 1.77 and 1.36, so it has no Abbe number.", "Sunlight (AM1.5G) offers 10.8 mA/cm² above the band gap of 2.19 eV, of which a film 500 nm thick on a mirror, with no reflection at its front, absorbs 5.0. With only the radiative loss of a perfect absorber with that gap, a film's efficiency would be 8.5%. That is as uncertain as the absorption near the edge.", "The remaining notes are on the crystal's structure and ground state.", "The crystal's relaxation moved far from the starting structure.", "The magnetic order is undecided, since the lowest states are too close to rank with confidence.", "The gap depends on the order: in r²SCAN and on the same k-points, another state, with opposed spins and no net moment, has a gap that is 0.06 eV wider.", "Without a U, the gap in r²SCAN of a compound with moments on an open d shell can be several times too narrow.", "Spin–orbit coupling takes the ground state's largest spin moment from 0.51 to 0.30 μB, as VASP has it in r²SCAN."]}, "run_times": {"this_property": ["Our DFT code, HSE06 single point with band energies (18 atoms, 36 k-points, bands at 7 k-points, spin-polarised): 6.7 min on 16 vCPUs (Intel Xeon).", "Our DFT code, r²SCAN single point with independent-particle optics (18 atoms, 160 k-points, 80-point k-mesh for the optics, 153 bands, k·p interpolation between the k-points, spin-polarised): 2.6 min on 16 vCPUs (Intel Xeon).", "Our DFT code, r²SCAN single point with independent-particle optics (18 atoms, 160 k-points, 1 k-point for the optics, 44 empty bands, spin-polarised): 92 s on 16 vCPUs (Intel Xeon).", "Together these used 2.9 vCPU-hours."]}}